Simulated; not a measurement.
{"title": "First ligand exchange, on β-Si₃N₄(0001) with 6.0 NH₂ and 6.0 NH per nm²: Mn(EtCp)₂ binds at N–H and loses EtCp as EtCpH", "sort": "first ligand exchange", "process": "Steps of this sort occur in a precursor's half-cycle of atomic layer deposition. These molecules and this surface are one of many combinations that were calculated for comparison, and need not be a working process.", "equation": "N–H* + Mn(EtCp)₂ → N–Mn(EtCp)* + EtCpH", "notation": "A star marks what is bound to the surface. EtCp is ethylcyclopentadienyl.", "surface": "β-Si₃N₄(0001) with 6.0 NH₂ and 6.0 NH per nm²", "molecules": ["Mn(EtCp)₂, bis(ethylcyclopentadienyl)manganese", "EtCpH, 1-ethylcyclopentadiene"], "series": [{"series": "on several surfaces: Mn(EtCp)₂ binds at X–H and loses EtCp as EtCpH", "what_changes": "the surface", "here": "β-Si₃N₄(0001) with 6.0 NH₂ and 6.0 NH per nm²"}, {"series": "on β-Si₃N₄(0001) with 6.0 NH₂ and 6.0 NH per nm²: M(EtCp)₂ binds at N–H and loses EtCp as EtCpH", "what_changes": "the central atom M", "here": "Mn"}, {"series": "on β-Si₃N₄(0001) with 6.0 NH₂ and 6.0 NH per nm²: MnL₂ binds at N–H and loses L as HL", "what_changes": "the ligand L", "here": "EtCp"}], "method": {"slab": "The slab was cut from the bulk crystal, with five atomic planes. Its lowest layers are held at the bulk's places, and their cut bonds are capped with H. Its top was annealed with the learned potential PET-MAD-S 1.6, and r²SCAN+rVV10 then chose among several forms. The cell has r²SCAN+rVV10's own lattice constants. The crystal's own narrow channels run straight through the slab, to its held back. For this record DFT relaxed all but the 60 held atoms of the slab's 159 (Si₄₅N₆₉H₄₅), in a periodic cell of 13.16 by 13.16 Å at 120° (1.50 nm²) that is 30 Å high.", "dft": "Plane-wave PAW DFT in our DFT code, with a cutoff of 510 eV (around which the plane waves fade out), the Γ point alone, Gaussian smearing of 0.01 eV and a dipole correction. Each gas is one molecule in a box, at the same cutoff. Structures were converged on r²SCAN+rVV10's own forces, to 0.03 eV/Å unless a doubt says otherwise, by our optimiser, in which a learned potential only chooses the next point. Each energy is then a single point with a search for lower electronic states, magnetic ones included. The values in HSE06-D3(BJ), rev-vdW-DF2 and RPBE are such single points on r²SCAN+rVV10's structures, and not those methods' own minima or saddles. RPBE has no dispersion term, so can put a state that dispersion binds, as it does a large adsorbed molecule, far too high.", "search": "Paths were searched with the potential PET-MAD (PET-MAD-S 1.6, learned from r²SCAN without spin), with D3(BJ) added. From 18 choices of reacting atoms it relaxed 224 poses with the bonds half made, tried to climb from 32 of them to saddles, and drove the bonds from 20 other starts, and found 39 paths, repeats included. The choices were of these sorts: at an NH₂ bonded to one Si, with that group's own hydrogen; at an NH bonded to two Si, with that group's own hydrogen; at an NH₂ bonded to one Si, with the proton of a neighbour, an NH bonded to two Si; at an NH bonded to two Si, with the proton of a neighbour, an NH₂ bonded to one Si; at an NH bonded to two Si, with that group's own hydrogen, from a start that also touches an NH₂ bonded to one Si; at an NH₂ bonded to one Si, with that group's own hydrogen, from a start that also touches an NH bonded to two Si; at an NH₂ bonded to one Si, with that group's own hydrogen, from a start that also touches an NH₂ bonded to one Si. A second learned potential made 192 further searches for saddles and relaxed 200 poses of the adsorbed gas. The path that is given began as the second potential's proposal. 10 of the lowest paths were then tried in DFT. The record gives one that runs downhill from the gas if there is one, and otherwise the lowest, preferring those without side reactions. Each saddle has a negative curvature in DFT, and was followed down on both sides. A lower path, or another reaction altogether, may exist. Any barrier between the gas and the path's start wasn't searched for in DFT.", "clusters": "A value “on a cluster” is the slab's in HSE06-D3(BJ), plus the named method's less HSE06-D3(BJ)'s on C14H23MnNSi, which is cut from each structure around the reacting atoms, with H on its 3 cut bonds. A gas is its own cluster. Those runs are our DFT code's, all-electron and scalar-relativistic, with the functionals in x2c-TZVPPall with added diffuse functions, and with no counterpoise correction. Whatever the cluster leaves out, such as most of a molecule's binding by dispersion, stays the hybrid's.", "zero_point_terms": "They are harmonic, from the vibrations of 17 atoms at and around the reacting bonds, with all the others held. Each is for r²SCAN+rVV10's own states, and needn't suit a method whose value is between others. None is given for a value whose free molecule isn't wholly among those atoms.", "warnings": "The optimiser's points go through the program's interface for dynamics, which can warn of a trajectory's energy whenever the search jumps to an unrelated structure. A real change of electronic state at a given structure shows against its single point, and is then listed as a doubt."}, "known_errors": ["This sort of step missed our check against measurements. Against 4 measured apparent activation energies, of silanes with silica's OH and of water with Al–CH₃, with zero-point terms added, r²SCAN+rVV10 was off by 0.27 eV on average (31% of their mean size), and too low in 2. On the same structures the error was 0.26 eV (30%) in HSE06-D3(BJ), 0.28 eV (33%) in rev-vdW-DF2, 0.48 eV (56%) in RPBE. Of 5 differences over 0.3 eV between those cases, r²SCAN+rVV10 had the right sign in 3, and was off by 0.45 eV (55%) on average. One reference was measured in supercritical CO₂, and one is our slope through two measured rates. No barrier of a metal precursor, or on a nitride, was checked. As a rough test of energies, one molecule's ligand exchanges in r²SCAN+rVV10 released this share of a whole cycle's measured heat, which includes the film's condensation: 72% for Al₂O₃.", "In 97 random steps of this kind, searched with one potential, a second search with twice the tries found a path more than 0.1 eV lower, or one with no barrier, in 16, where barriers averaged 0.9 eV. Three slower ones hadn't ended, and neither search can find a mechanism that wasn't among its routes.", "On our structures, mostly of non-metals, VASP's single points repeated 133 of r²SCAN+rVV10's barriers to 0.008 eV on average (1% of their mean size), and 159 reaction energies to 0.012 eV (1%). A finer k-mesh moved such values by under 0.01 eV on average (under 1%), and by 0.17 eV at most.", "Energies are electronic ones, extrapolated to no smearing, with no zero-point, thermal or entropy terms and no spin–orbit coupling. They hold for this slab and coverage, and the slab's size wasn't varied for this case."], "doubts": ["Some of these results are doubtful; see the notes after them."], "reacting_bonds": {"site_and_mechanism": "at an NH₂ bonded to one Si, with that group's own hydrogen", "bonds_to_form": ["H137–C161", "Mn160–N134"], "bonds_to_break": ["N134–H137"], "bonds_free_to_break_or_stay": ["Mn160–C161", "Mn160–C162", "Mn160–C165", "Mn160–C166", "Mn160–C167"]}, "outcome": "One saddle was found on the path.", "values": [{"quantity": "barrier", "definition": "The energy of the saddle less that of the adsorbed complex. The path itself starts 0.45 eV above the latter, and no barrier between those two was calculated.", "eV": null}, {"quantity": "saddle's energy from the gas", "definition": "The energy of the saddle less that of the reactants apart. It's negative where the saddle lies below the gas's level.", "eV": {"r²SCAN+rVV10": 0.32, "HSE06-D3(BJ)": 0.19, "rev-vdW-DF2": 0.42, "RPBE": 1.88, "ωB97M-V on a cluster": null}, "agreement": "The slab's 3 methods with dispersion agree on the sign, and span 0.23 eV, or 72% of r²SCAN+rVV10's value. RPBE, without dispersion, has the same sign as r²SCAN+rVV10."}, {"quantity": "reverse barrier", "definition": "The energy of the saddle less that of the path's end.", "eV": {"r²SCAN+rVV10": 0.33, "HSE06-D3(BJ)": 0.34, "rev-vdW-DF2": 0.4, "RPBE": 0.53, "ωB97M-V on a cluster": null}, "agreement": "The slab's 3 methods with dispersion span 0.07 eV, or 21% of r²SCAN+rVV10's value.", "zero_point_term_to_add_eV": {"r²SCAN+rVV10": -0.11}}, {"quantity": "adsorption energy", "definition": "The energy of the adsorbed complex less that of the reactants apart. It's negative where the gas binds, before it reacts. Only places near the reacting sites were searched.", "eV": null}, {"quantity": "reaction energy", "definition": "The energy of the products apart less that of the reactants apart. It's negative where the step releases energy. The surface after was relaxed from this path's end, and may not be in its lowest form.", "eV": {"r²SCAN+rVV10": 0.3, "HSE06-D3(BJ)": 0.14, "rev-vdW-DF2": 0.23, "RPBE": 0.37, "ωB97M-V on a cluster": null}, "agreement": "The slab's 3 methods with dispersion agree on the sign, and span 0.16 eV, or 53% of r²SCAN+rVV10's value. RPBE, without dispersion, has the same sign as r²SCAN+rVV10."}, {"quantity": "reaction energy to the lowest product found", "definition": "The same equation's energy, to the lowest product of a separate search over sites and conformers, which a learned potential proposed and DFT relaxed. No path to that product was calculated. This case's series take this value. Its route or site, before it relaxed: at an NH bonded to two Si, with that group's own hydrogen, from a start that also touches an NH₂ bonded to one Si. In it N101 is bonded to Si89, Si65 and Mn160; N134 is bonded to H140, H137, Si86 and Mn160; Mn160 is bonded to N101, N134, C183 and C177.", "eV": {"r²SCAN+rVV10": -0.34, "HSE06-D3(BJ)": -0.64, "rev-vdW-DF2": -0.24, "RPBE": 0.36}, "agreement": "The slab's 3 methods with dispersion agree on the sign, and span 0.40 eV, or 118% of r²SCAN+rVV10's value. RPBE, without dispersion, has the opposite sign to r²SCAN+rVV10."}, {"quantity": "reaction energy before anything leaves", "definition": "The energy of the path's end less that of the reactants apart.", "eV": {"r²SCAN+rVV10": -0.01, "HSE06-D3(BJ)": -0.15, "rev-vdW-DF2": 0.03, "RPBE": 1.35, "ωB97M-V on a cluster": null}, "agreement": "The slab's 3 methods with dispersion lie on both sides of zero, and span 0.18 eV."}, {"quantity": "desorption energy of what leaves", "definition": "The energy of the products apart less that of the path's end. It includes the surface's relaxation afterwards, and no barrier to it was searched for.", "eV": {"r²SCAN+rVV10": 0.31, "HSE06-D3(BJ)": 0.29, "rev-vdW-DF2": 0.21, "RPBE": -0.99, "ωB97M-V on a cluster": null}, "agreement": "The slab's 3 methods with dispersion agree on the sign, and span 0.10 eV, or 32% of r²SCAN+rVV10's value. RPBE, without dispersion, has the opposite sign to r²SCAN+rVV10."}], "rate_constants": {"about": "log₁₀ of rates in s⁻¹ over one saddle at one site, by harmonic transition-state theory. Each takes its method's energies, and r²SCAN+rVV10's quantum vibrations of the atoms that the zero-point terms cover, with those under 50 cm⁻¹ raised to that. The spread is that of the methods with dispersion. It isn't the whole error, since tunnelling, other paths, anharmonic motion and the other atoms' entropy are left out. None is given where a barrier is too low for the theory, or from a molecule that the method binds by under 3kT. They haven't been checked against measurements, and aren't rates of growth or etching.", "tables": [{"of": "Backwards from the path's end over the saddle. The molecule can desorb instead, so this doesn't rank gases by how readily they react.", "rates": [{"celsius": 100, "log10_per_second": {"r²SCAN+rVV10": 9.3, "HSE06-D3(BJ)": 9.1, "rev-vdW-DF2": 8.3, "RPBE": null}, "spread_in_decades": 1.0}, {"celsius": 200, "log10_per_second": {"r²SCAN+rVV10": 10.0, "HSE06-D3(BJ)": 9.8, "rev-vdW-DF2": 9.2, "RPBE": null}, "spread_in_decades": 0.8}, {"celsius": 300, "log10_per_second": {"r²SCAN+rVV10": 10.4, "HSE06-D3(BJ)": 10.2, "rev-vdW-DF2": 9.7, "RPBE": null}, "spread_in_decades": 0.7}, {"celsius": 400, "log10_per_second": {"r²SCAN+rVV10": 10.7, "HSE06-D3(BJ)": 10.6, "rev-vdW-DF2": 10.1, "RPBE": null}, "spread_in_decades": 0.6}]}]}, "notes": ["HSE06-D3(BJ)'s values, and those on a cluster that build on them, are less sure, since the program warned of the arriving gas (dispersion reference change).", "ωB97M-V on a cluster gave no energy for the arriving gas, the saddle, the path's end and the surface after the step. A closed shell or a doublet on the cluster can't stand for the slab's spin."], "states": {"about": "All of these are r²SCAN+rVV10's, unless a key names another method. An atom's number is its place in the cell, and a bonded neighbour is any atom within about 1.3 times the sum of the covalent radii, which at a saddle can be a mere contact. Energies count from the surface before the step, with any arriving gas far away. An imaginary wavenumber is from DFT's curvature along a direction that the optimiser's model gave, so its size is a lower limit. Stiff vibrations are the harmonic ones above 1300 cm⁻¹, of the atoms around the reacting bonds alone. Atoms' moments are Hirshfeld's. A slab's gap and edges are those of the whole thin slab at its k-points, surface states and underside included, so they aren't the material's own. Where a molecule has no bound empty level, its LUMO is a state of its box. The dipole is the whole cell's, and is positive where its positive end is on top.", "in_order": [{"state": "the surface before the step", "is": "a minimum", "lengths_Å": {"N134–H137": 1.01}, "stiff_vibrations_per_cm": [1536, 3524, 3626], "bonded_neighbours_Å": {"N134": "H140 1.01, H137 1.01, Si86 1.73", "H137": "N134 1.01"}, "bader_charges_e": {"N134": -1.57, "H137": 0.36}, "gap_eV": {"r²SCAN+rVV10": 3.73, "HSE06-D3(BJ)": 4.21}, "band_edges_from_the_vacuum_eV": {"r²SCAN+rVV10": {"highest_filled": -4.25, "lowest_empty": -0.52}, "HSE06-D3(BJ)": {"highest_filled": -4.84, "lowest_empty": -0.63}}, "dipole_e_Å": 0.76}, {"state": "the arriving gas", "is": "a molecule of MnC₁₄H₁₈", "lengths_Å": {"Mn160–C161": 2.43, "Mn160–C162": 2.34, "Mn160–C165": 2.28, "Mn160–C166": 2.37, "Mn160–C167": 2.46}, "bonded_neighbours_Å": {"Mn160": "9 C at 2.28 to 2.46", "C161": "H168 1.08, C167 1.42, C162 1.42, Mn160 2.43", "C162": "C161 1.42, C165 1.43, C163 1.50, Mn160 2.34", "C165": "H174 1.08, C166 1.42, C162 1.43, Mn160 2.28", "C166": "H175 1.08, C167 1.41, C165 1.42, Mn160 2.37", "C167": "H176 1.08, C166 1.41, C161 1.42, Mn160 2.46"}, "bader_charges_e": {"Mn160": 1.23, "C161": -0.15, "C162": -0.14, "C165": -0.2, "C166": -0.16, "C167": -0.13}, "moments_muB": {"molecule": 5.0, "Mn160": 4.41}, "homo_lumo_gap_eV": {"r²SCAN+rVV10": 1.81, "HSE06-D3(BJ)": 3.26}}, {"state": "the adsorbed complex", "is": "a minimum off the path, the lowest that was found with the gas whole, which may lie at another site", "energy_eV": -1.15, "lengths_Å": {"Mn160–C161": 2.17, "Mn160–C162": 2.14, "Mn160–C165": 2.06, "Mn160–C166": 2.06, "Mn160–C167": 2.12, "C183–H137": 2.51, "C177–H137": 2.57}, "bonded_neighbours_Å": {"H137": "N134 1.01", "Mn160": "10 C at 2.05 to 2.17", "C161": "H168 1.08, C167 1.42, C162 1.42, Mn160 2.17", "C162": "C161 1.42, C165 1.43, C163 1.50, Mn160 2.14", "C165": "H174 1.08, C162 1.43, C166 1.43, Mn160 2.06", "C166": "H175 1.08, C167 1.43, C165 1.43, Mn160 2.06", "C167": "H176 1.08, C161 1.42, C166 1.43, Mn160 2.12", "C177": "H184 1.08, C178 1.41, C183 1.42, Mn160 2.16", "C183": "H192 1.08, C177 1.42, C182 1.43, Mn160 2.09"}, "bader_charges_e": {"H137": 0.38, "Mn160": 0.96, "C161": -0.14, "C162": -0.12, "C165": -0.16, "C166": -0.14, "C167": -0.14, "C177": -0.14, "C183": -0.16, "sum over the atoms from the gas": -0.01}, "moments_muB": {"cell": 1.0, "Mn160": 0.97}, "gap_eV": {"r²SCAN+rVV10": 1.15, "HSE06-D3(BJ)": 3.32}, "dipole_e_Å": 0.67}, {"state": "the path's start", "is": "a minimum", "energy_eV": -0.7, "lengths_Å": {"H137–C161": 2.42, "Mn160–N134": 2.24, "N134–H137": 1.03, "Mn160–C161": 3.08, "Mn160–C162": 2.8, "Mn160–C165": 2.28, "Mn160–C166": 2.28, "Mn160–C167": 2.8}}, {"state": "the saddle", "is": "a saddle", "energy_eV": 0.32, "lengths_Å": {"H137–C161": 1.29, "Mn160–N134": 2.05, "N134–H137": 1.56, "Mn160–C161": 3.02, "Mn160–C162": 2.87, "Mn160–C165": 2.43, "Mn160–C166": 2.43, "Mn160–C167": 2.85}, "angles_deg": {"N134–H137–C161": 163, "Mn160–C161–H137": 50, "H137–N134–Mn160": 82, "C161–Mn160–N134": 64, "C162–Mn160–N134": 79, "C165–Mn160–N134": 108, "C166–Mn160–N134": 110, "C167–Mn160–N134": 83}, "imaginary_wavenumber_per_cm": 790, "bonded_neighbours_Å": {"N134": "H140 1.03, Si86 1.74, Mn160 2.05", "H137": "C161 1.29", "Mn160": "N134 2.05, C182 2.20, C183 2.34, C166 2.43, C165 2.43", "C161": "H168 1.09, H137 1.29, C167 1.46, C162 1.46", "C162": "C165 1.38, C161 1.46, C163 1.49", "C165": "H174 1.08, C162 1.38, C166 1.45, Mn160 2.43", "C166": "H175 1.08, C167 1.38, C165 1.45, Mn160 2.43", "C167": "H176 1.08, C166 1.38, C161 1.46"}, "bader_charges_e": {"N134": -1.72, "H137": 0.29, "Mn160": 1.29, "C161": -0.17, "C162": -0.05, "C165": -0.17, "C166": -0.16, "C167": -0.07}, "moments_muB": {"cell": 5.0, "Mn160": 4.46}, "gap_eV": {"r²SCAN+rVV10": 2.3, "HSE06-D3(BJ)": 3.54}, "dipole_e_Å": 0.48}, {"state": "the path's end", "is": "a minimum", "energy_eV": -0.01, "lengths_Å": {"H137–C161": 1.09, "Mn160–N134": 1.94, "N134–H137": 2.96, "Mn160–C161": 3.16, "Mn160–C162": 2.61, "Mn160–C165": 2.38, "Mn160–C166": 2.76, "Mn160–C167": 3.18}, "bonded_neighbours_Å": {"N134": "H140 1.02, Si86 1.71, Mn160 1.94", "H137": "C161 1.09", "Mn160": "N134 1.94, C182 2.26, C183 2.28, C165 2.38", "C161": "H137 1.09, H168 1.10, C167 1.50, C162 1.50", "C162": "C165 1.37, C163 1.49, C161 1.50", "C165": "H174 1.08, C162 1.37, C166 1.46, Mn160 2.38", "C166": "H175 1.08, C167 1.35, C165 1.46", "C167": "H176 1.08, C166 1.35, C161 1.50"}, "bader_charges_e": {"N134": -1.8, "H137": 0.08, "Mn160": 1.28, "C161": 0.0, "C162": -0.09, "C165": -0.16, "C166": -0.08, "C167": -0.06}, "moments_muB": {"cell": 5.0, "Mn160": 4.39, "N134": 0.12}, "gap_eV": {"r²SCAN+rVV10": 1.67, "HSE06-D3(BJ)": 2.6}, "dipole_e_Å": 0.77}, {"state": "the surface after the step", "is": "a minimum", "lengths_Å": {"Mn160–N134": 1.89}, "stiff_vibrations_per_cm": [3497], "bonded_neighbours_Å": {"N134": "H140 1.01, Si86 1.70, Mn160 1.89", "Mn160": "N134 1.89, C177 2.28, C178 2.32, C183 2.35, C181 2.38, C182 2.41"}, "bader_charges_e": {"N134": -1.79, "Mn160": 1.22}, "moments_muB": {"cell": 5.0, "Mn160": 4.51}, "gap_eV": {"r²SCAN+rVV10": 2.23, "HSE06-D3(BJ)": 3.5}, "band_edges_from_the_vacuum_eV": {"r²SCAN+rVV10": {"highest_filled": -4.16, "lowest_empty": -1.93}, "HSE06-D3(BJ)": {"highest_filled": -4.84, "lowest_empty": -1.34}}, "dipole_e_Å": 0.73}, {"state": "the leaving gas", "is": "a molecule of C₇H₁₀", "lengths_Å": {"H137–C161": 1.1}, "bonded_neighbours_Å": {"H137": "C161 1.10", "C161": "H168 1.10, H137 1.10, C167 1.50, C162 1.50", "C162": "C165 1.35, C163 1.49, C161 1.50", "C165": "H174 1.08, C162 1.35, C166 1.46", "C166": "H175 1.08, C167 1.35, C165 1.46", "C167": "H176 1.08, C166 1.35, C161 1.50"}, "bader_charges_e": {"H137": 0.02, "C161": 0.01, "C162": -0.04, "C165": -0.05, "C166": -0.04, "C167": -0.05}, "homo_lumo_gap_eV": {"r²SCAN+rVV10": 3.97, "HSE06-D3(BJ)": 4.79}}]}, "structures": {"about": "Positions in Å of the reacting groups and the atoms that hold them, with the vacuum along +z. The slab is periodic in its plane, so two bonded atoms may be printed a cell apart. The minima and saddles are r²SCAN+rVV10's.", "the path's start": "Si86 1.51 9.83 13.03; N134 1.78 8.91 14.55; H137 0.86 9.00 15.00; H140 1.83 7.92 14.27; Mn160 2.66 9.05 16.60; C161 -0.21 10.13 16.86; C162 -0.01 8.85 17.43; C163 -0.82 7.61 17.21; C164 -0.28 6.37 17.92; C165 1.12 8.94 18.28; C166 1.63 10.28 18.21; C167 0.79 11.00 17.33; H168 -1.01 10.40 16.18; H169 -0.89 7.39 16.14; H170 -1.85 7.78 17.54; H171 -0.88 5.49 17.68; H172 0.76 6.17 17.61; H173 -0.27 6.50 19.00; H174 1.47 8.18 18.96; H175 2.39 10.70 18.85; H176 0.88 12.06 17.13; C177 4.66 8.71 18.36; C178 4.02 7.46 18.48; C179 3.58 6.81 19.75; C180 4.65 5.88 20.33; C181 3.90 6.92 17.18; C182 4.50 7.80 16.25; C183 4.95 8.94 16.99; H184 4.87 9.39 19.17; H185 3.33 7.58 20.49; H186 2.67 6.24 19.57; H187 5.56 6.43 20.55; H188 4.90 5.09 19.62; H189 4.30 5.41 21.26; H190 3.45 5.96 16.95; H191 4.65 7.61 15.20; H192 5.50 9.79 16.60", "the saddle": "Si86 1.53 9.80 13.08; N134 1.87 8.98 14.57; H137 0.79 9.61 15.51; H140 1.55 8.01 14.42; Mn160 2.92 8.85 16.33; C161 0.15 10.03 16.54; C162 0.22 8.80 17.31; C163 -0.62 7.59 17.09; C164 -0.16 6.35 17.85; C165 1.32 8.89 18.16; C166 1.88 10.22 18.05; C167 1.14 10.92 17.13; H168 -0.79 10.41 16.14; H169 -0.65 7.37 16.02; H170 -1.66 7.82 17.36; H171 -0.79 5.49 17.61; H172 0.87 6.10 17.58; H173 -0.19 6.50 18.93; H174 1.65 8.13 18.84; H175 2.70 10.60 18.64; H176 1.32 11.95 16.86; C177 4.74 8.58 18.49; C178 4.10 7.33 18.62; C179 3.58 6.72 19.88; C180 4.61 5.81 20.56; C181 4.07 6.74 17.34; C182 4.72 7.59 16.42; C183 5.11 8.77 17.14; H184 4.89 9.29 19.29; H185 3.29 7.51 20.58; H186 2.68 6.14 19.67; H187 5.51 6.38 20.81; H188 4.90 5.00 19.89; H189 4.21 5.38 21.48; H190 3.65 5.77 17.11; H191 4.97 7.36 15.39; H192 5.70 9.59 16.76", "the path's end": "Si86 1.52 9.79 13.08; N134 1.94 8.95 14.50; H137 -0.33 10.34 15.78; H140 1.75 7.96 14.33; Mn160 2.57 9.09 16.34; C161 -0.32 10.27 16.87; C162 0.18 8.95 17.39; C163 -0.45 7.64 17.08; C164 0.18 6.45 17.79; C165 1.20 9.20 18.28; C166 1.45 10.64 18.33; C167 0.58 11.27 17.52; H168 -1.37 10.42 17.18; H169 -0.41 7.49 15.99; H170 -1.52 7.70 17.32; H171 -0.33 5.52 17.50; H172 1.24 6.35 17.53; H173 0.11 6.55 18.87; H174 1.69 8.47 18.90; H175 2.21 11.10 18.95; H176 0.50 12.34 17.37; C177 4.49 9.14 18.39; C178 4.09 7.83 18.70; C179 3.74 7.30 20.05; C180 4.83 6.39 20.63; C181 4.08 7.10 17.49; C182 4.51 7.94 16.44; C183 4.74 9.24 17.00; H184 4.58 9.95 19.11; H185 3.55 8.13 20.74; H186 2.80 6.73 20.00; H187 5.76 6.94 20.74; H188 5.01 5.55 19.97; H189 4.54 6.00 21.61; H190 3.81 6.06 17.38; H191 4.71 7.64 15.42; H192 5.20 10.08 16.49"}, "notes_on_the_results": {"doubts": ["Mn(EtCp)₂ started as a sextet. ", "The path's start lies 0.45 eV above the adsorbed complex. No path up to it was converged, so a higher saddle may lie there. Or a much easier way may start from that complex.", "The total spin changes between the reactants apart and the adsorbed complex. The crossing between the spin states wasn't calculated, and may lie higher or slow the step."]}, "run_times": ["search for the step's paths with the learned potential PET-MAD and D3(BJ) (192 atoms): 13,400 s on 16 vCPUs (AMD EPYC).", "first guesses at the step's saddles with the learned potential PET-MAD and D3(BJ) (192 atoms): 931 s on 16 vCPUs (AMD EPYC).", "searches for saddles and their ends with a learned potential, and not DFT, 3 runs (192 atoms): 48 to 430 s each on one shared H100.", "turning groups about their bonds, with no energies: 4 s on 4 vCPUs (AMD EPYC).", "relaxations with a learned potential, and not DFT, 2 runs (175 to 192 atoms): 35 to 44 s each on one shared H100.", "checks of the proposed structures with the learned potential PET-MAD and D3(BJ), 2 runs (192 atoms): 143 to 1,061 s each on 8 vCPUs (AMD EPYC, Intel Xeon).", "r²SCAN+rVV10 relaxation in our DFT code, with the learned potential PET-MAD choosing the steps, 14 runs (159 to 192 atoms): 35 to 1,947 s each on 16 vCPUs (AMD EPYC, Intel Xeon).", "r²SCAN+rVV10 single point in our DFT code, with a search for lower electronic states, 17 runs (159 to 192 atoms): 53 to 563 s each on 16 vCPUs (AMD EPYC, AMD EPYC 9755, Intel Xeon, Intel Xeon 6975P-C).", "r²SCAN+rVV10 relaxation of a molecule in our DFT code, with the learned potential PET-MAD choosing the steps (33 atoms): 752 s on 16 vCPUs (AMD EPYC).", "r²SCAN+rVV10 single point of a molecule in our DFT code, with a search for lower electronic states (33 atoms): 56 s on 16 vCPUs (AMD EPYC).", "r²SCAN+rVV10 search for saddles and their ends in our DFT code, with the learned potential PET-MAD choosing the steps (192 atoms): 8,817 s on 16 vCPUs (AMD EPYC).", "search for the lowest product with the learned potential PET-MAD and D3(BJ) (192 atoms): 1,187 s on 16 vCPUs (AMD EPYC).", "r²SCAN+rVV10 relaxation of a molecule in our DFT code, with the learned potential PET-MAD choosing the steps, 2 runs (17 atoms): 24 to 39 s each on 8 vCPUs (AMD EPYC).", "r²SCAN+rVV10 single point of a molecule in our DFT code, with a search for lower electronic states, 2 runs (17 atoms): 40 to 79 s each on 8 vCPUs (AMD EPYC, AMD EPYC 9755).", "rev-vdW-DF2 single point in our DFT code, with a search for lower electronic states, 2 runs (159 to 175 atoms): 37 to 132 s each on 16 vCPUs (AMD EPYC, AMD EPYC 9755).", "RPBE single point in our DFT code, with a search for lower electronic states, 2 runs (159 to 175 atoms): 23 to 68 s each on 16 vCPUs (AMD EPYC, Intel Xeon 6975P-C).", "HSE06-D3(BJ) single point in our DFT code, with a search for lower electronic states (175 atoms): 19 s on one H100.", "ωB97M-V single point in our DFT code, with a search for lower electronic states (175 atoms): 45 s on one H100.", "rev-vdW-DF2 single point of a molecule in our DFT code, with a search for lower electronic states (33 atoms): 76 s on 16 vCPUs (Intel Xeon).", "RPBE single point of a molecule in our DFT code, with a search for lower electronic states (33 atoms): 33 s on 16 vCPUs (Intel Xeon).", "HSE06-D3(BJ) single point of a molecule in our DFT code, with a search for lower electronic states (33 atoms): 15 s on one H100.", "rev-vdW-DF2 single point of a molecule in our DFT code, with a search for lower electronic states (17 atoms): 30 s on 8 vCPUs (AMD EPYC 9755).", "RPBE single point of a molecule in our DFT code, with a search for lower electronic states (17 atoms): 16 s on 8 vCPUs (AMD EPYC 9755).", "HSE06-D3(BJ) single point of a molecule in our DFT code, with a search for lower electronic states (17 atoms): 51 s on 8 vCPUs (AMD EPYC 9755).", "HSE06-D3(BJ) single point in our DFT code, with a search for lower electronic states (159 atoms): 14 s on one H200.", "rev-vdW-DF2 single points on 4 structures in our DFT code, with a search for lower electronic states (192 atoms): 779 s on 16 vCPUs (Intel Xeon).", "RPBE single points on 4 structures in our DFT code, with a search for lower electronic states (192 atoms): 622 s on 16 vCPUs (Intel Xeon).", "HSE06-D3(BJ) single points on 4 structures in our DFT code, with a search for lower electronic states (192 atoms): 88 s on one H100.", "r²SCAN+rVV10 force constants by finite differences in our DFT code, 6 runs (33 to 192 atoms): 209 to 5,920 s each on 16 vCPUs (AMD EPYC, Intel Xeon).", "r²SCAN+rVV10 force constants by finite differences in our DFT code (17 atoms): 445 s on 8 vCPUs (AMD EPYC 9755).", "single points of a molecule or a capped cluster in HSE06-D3(BJ), ωB97M-V, r²SCAN+rVV10, in a triple-zeta basis, in our DFT code, 2 runs (7 to 17 atoms): 6 to 21 s each on 8 vCPUs (AMD EPYC, Intel Xeon).", "single points of a molecule or a capped cluster in HSE06-D3(BJ), ωB97M-V, r²SCAN+rVV10, in a triple-zeta basis, in our DFT code (40 atoms): 377 s on 16 vCPUs (Intel Xeon 6975P-C)."]}